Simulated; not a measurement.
{"formula": "Mg6Rh2Ag", "space_group": "P4_2/mnm", "property": "electric field gradients and quadrupole couplings", "method": {"name": "r²SCAN", "program": "dft", "known_error": "In our tests on 74 crystals, 83 quadrupole couplings of various elements lay typically 10% from the measured ones, and within 25% four times in five, though small ones can be far off."}, "notes": ["The gradients are for atoms at rest. Vzz is the tensor's principal value of largest size. A coupling is the size of eQVzz/h, for the isotope's tabulated quadrupole moment Q (Stone, IAEA, INDC(NDS)-0833, 2021). A site's number counts its element's sites in the structure's order."], "caution": "Some of these results are doubtful; see the notes after them.", "values": {"sites": {"Mg1": {"Vzz_1e21_V_per_m2": 0.41, "asymmetry": 0.64, "Vzz_axis": "at right angles to c", "isotope": "25Mg", "quadrupole_coupling_size_MHz": 1.97, "highest_NQR_line_MHz": 0.553}, "Mg2": {"Vzz_1e21_V_per_m2": 1.06, "asymmetry": 0.54, "Vzz_axis": "at right angles to c", "isotope": "25Mg", "quadrupole_coupling_size_MHz": 5.08, "highest_NQR_line_MHz": 1.45}, "Rh": {"Vzz_1e21_V_per_m2": -0.52, "asymmetry": 0.59}, "Ag": {"Vzz_1e21_V_per_m2": 5.82, "asymmetry": 0.17}}}, "structure": {"cell": {"a": 8.482, "c": 4.337}, "sites": [["Mg", "4f", 0.3634, 0.3634, 0], ["Mg", "8i", 0.0252, 0.317, 0], ["Rh", "4g", 0.3057, 0.6943, 0], ["Ag", "2a", 0, 0, 0]], "relaxed_in": "r²SCAN", "starting_structure": "a calculated one from the Alexandria database"}, "ground_state": {"method": "r²SCAN", "program": "dft", "energy_above_hull_meV_per_atom": 44, "magnetic_order": "none"}, "notes_on_the_results": {"notes": ["At Rh and Ag, a coarser mesh of k-points may change the gradient by up to a quarter, or by 0.04 × 10²¹ V/m² where it is small."]}, "run_times": {"this_property": ["r²SCAN single point with electric field gradients, 2 runs (18 atoms): 4 s (300 k-points) and 20 s (648 k-points) on 16 vCPUs."]}}